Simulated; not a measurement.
{"formula": "BaEuMnS3", "space_group": "Cmcm", "property": "plasma frequency and Fermi velocity", "method": {"name": "r²SCAN+rVV10", "program": "The DFT code and BoltzTraP2 26.3.1", "known_error": "In our tests on 28 metals, its plasma frequencies missed the measured ones by 13% in the median and were mostly too high, most of all in the magnets Fe and FeSn, at 1.7 and 2.6 times the measured."}, "notes": ["BoltzTraP2 interpolated the bands from 810 irreducible k-points. The sums over the Fermi surface are at 300 K, without spin–orbit coupling. The plasma frequency is Drude's, unscreened. All electrons are taken to have one mean free path λ, which isn't calculated. Correlations that make electrons heavier are left out.", "These are the figures of the magnetic order that is given, and can change much with that order.", "The remaining notes are on the crystal's structure and ground state.", "r²SCAN can make the volume of a compound of divalent Eu 5% too small.", "r²SCAN+rVV10 can give a metal moments that are too large, or that the real one lacks, and can choose the wrong order."], "caution": "Some of these results are doubtful; see the notes after them.", "structure": {"cell": {"a": 4.15, "b": 13.636, "c": 10.823}, "sites": [["Ba", "4c", 0, 0.2552, 0.25], ["Eu", "4a", 0, 0, 0], ["Mn", "4c", 0, 0.5326, 0.25], ["S", "4c", 0, 0.9329, 0.25], ["S", "8f", 0, 0.3637, 0.5755]], "relaxed_in": "r²SCAN+rVV10", "starting_structure": "a calculated one from the Open Quantum Materials Database"}, "values": {"plasma_frequency_eV": 0.49, "rms_fermi_velocity_1e5_m_per_s": 1.05, "resistivity_times_mean_free_path_1e-16_ohm_m2": 281, "lowest_plasma_frequency_eV": 0.23, "highest_plasma_frequency_eV": 0.59, "resistivity_times_mean_free_path_along_best_axis_1e-16_ohm_m2": 157, "resistivity_times_mean_free_path_along_worst_axis_1e-16_ohm_m2": null, "spin_polarisation_of_current_percent": 100}, "ground_state": {"method": "r²SCAN+rVV10", "program": "dft", "energy_above_hull_meV_per_atom": 50, "magnetic_order": "ferrimagnetic", "kind_of_order_is_decided_in_this_method": false}, "notes_on_the_results": {"notes": ["The plasma frequency is 0.59 eV along a, 0.55 along c and 0.23 along b, with a root mean square of 0.49.", "The resistivity times λ is 157 × 10⁻¹⁶ Ω m² along a, 267 along c and 1800 along b, with a harmonic mean of 281. A product of over 999 isn't given as a value, since it is only rough, and the k-mesh's noise can make it far too low.", "The mean plasma frequency is 0.49 eV for the majority spin and 0.00 eV for the minority spin, which add in squares. In these sums the two spins have 0.21 and 0.00 states per eV and atom. With one relaxation time, the current's spin polarisation is 100%, in favour of the majority spin.", "r²SCAN+rVV10 puts europium's filled 4f states too high, so the real crystal may be a semiconductor, with no Fermi surface.", "In this method it has few carriers, whose number rests on a slight overlap of the bands, so these figures are only rough.", "The remaining notes are on the crystal's structure and ground state.", "The magnetic order is undecided, since the lowest states are too close to rank with confidence.", "r²SCAN puts europium's filled 4f states too high, which often closes a gap, and then makes its magnetic order unreliable. In that functional the crystal's electrons nearly fill whole bands, so the real one may well be a semiconductor."]}, "run_times": {"this_property": ["r²SCAN+rVV10 single point with band energies, 8 runs (12 atoms, 288 k-points, spin-polarised): from 14 s (bands at 66 k-points) to 1.9 min (bands at 320 k-points) on 16 vCPUs, summing to 8.9 min.", "BoltzTraP2, band interpolation and Boltzmann transport, 4 runs (12 atoms, 16 bands): from 4 s (66 irreducible k-points) to 7 s (810 irreducible k-points) on 4 vCPUs (Intel Xeon), summing to 20 s.", "Together these used 2.4 vCPU-hours."]}}